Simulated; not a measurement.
{"formula": "YCuS2", "space_group": "Pnma", "property": "point defect", "of": {"defect": "interstitial H"}, "method": {"name": "DD-RSH-CAM supercell at one k-point, with the atoms held where r²SCAN left them after a search in PBEsol, and corrected for its size", "program": "VASP 6.6.1, with our DFT code for the band gap and the permittivities, and pydefect 0.10.1 for the correction", "known_error": "Hydrogen's levels were 0.13 eV from measured ones on average in eight semiconductors."}, "notes": ["Charges from +1 to −3 were calculated, in a supercell of 64 atoms whose images lie 10.1 Å apart. There, at one mean-value k-point, away from Γ, VASP relaxed 19 defect structures with PBEsol, and then, with r²SCAN, the best at each charge that the defect held. A relaxation stops, often at its first step in the second functional, once it is predicted to gain under 4 meV more in the first or 8 meV in the second, and that gain is counted. One that runs out of steps may have up to 50 meV left. The size correction (after Kumagai and Oba) uses a static permittivity of 13.3 to 16.0 by axis.", "Only its likeliest places were calculated, so a lower one may have been missed. Only the nearest neighbours are listed, so longer bonds may be left out.", "The remaining notes are on the crystal's structure and ground state.", "r²SCAN puts Cu's and Ag's filled d levels too high, so such a compound's gap is typically 0.6 to 1.1 eV too narrow, and can close."], "caution": "Some of these results are doubtful; see the notes after them.", "structure": {"cell": {"a": 13.454, "b": 3.946, "c": 6.245}, "sites": [["Y", "4c", 0.1345, 0.25, 0.0023], ["Cu", "4c", 0.4565, 0.25, 0.1218], ["S", "4c", 0.2979, 0.25, 0.2562], ["S", "4c", 0.4612, 0.25, 0.7461]], "relaxed_in": "r²SCAN", "starting_structure": "a measured one from the Crystallography Open Database"}, "values": {"host_band_gap_eV": 3.1, "stable_charges": [1, -1], "transition_levels": [{"charges": "+1/-1", "above_valence_band_eV": 2.01, "below_conduction_band_eV": 1.09}]}, "ground_state": {"method": "r²SCAN", "program": "our DFT code", "energy_above_hull_meV_per_atom": 0, "magnetic_order": "none"}, "notes_on_the_results": {"notes": ["VASP then ran DD-RSH-CAM on five of the defect's structures and on the perfect cell, with the atoms held. Those are the states that were stable in r²SCAN or might become so, and the hybrid hasn't tested any other charge. The valence-band top is the perfect cell's highest level, moved by r²SCAN's step from its k-point to the true top, and the gap of 3.1 eV is DD-RSH-CAM's by our DFT code. DD-RSH-CAM's share of exact exchange falls from 100% at short range to 14% at long range, which is the inverse of the crystal's electronic permittivity, and is half way between at 0.4 Å. In our tests DD-RSH-CAM gives Cu₂O its measured gap, but makes those of CuCl, CuBr and CuI 0.5 to 0.8 eV too wide.", "As the Fermi level rises through the gap, the defect's charge goes from +1 to −1. (+1/−1) lies 2.01 eV above the valence-band top and 1.09 eV below the conduction-band bottom. It takes more than one electron at once (negative U), and there the charge 0 lies 0.53 eV higher.", "Counting from the valence-band top, the study from r²SCAN's energies, in HSE06's gap of 2.7 eV, has (+1/−1) at 1.64 eV. That puts (+1/−1) 1.03 eV below HSE06's conduction-band bottom.", "At a charge of +1, it has 1 S at 1.37 Å, and one Cu atom has moved 0.8 Å away from it. At a charge of −1, it has 1 Cu at 1.85 Å and 3 Y at 2.17 to 2.25 Å.", "Another form of this crystal is 1 meV per atom lower, so this one may be unstable to a distortion that this supercell can't hold."]}, "run_times": {"this_property": ["Our DFT code, r²SCAN DFPT permittivity and Born charges with their ground state (16 atoms, 48 k-points, further k-points of its own for the field's response): 52 s on 16 vCPUs (AMD EPYC).", "Our DFT code, RPA@r²SCAN dielectric matrix at one q-point with its ground state (16 atoms, 4 k-points, 1,383 empty bands, 150 eV screening cutoff): 49 s on 16 vCPUs (AMD EPYC).", "Our DFT code, DD-RSH-CAM single point (16 atoms, 30 k-points): 91 s on 16 vCPUs (AMD EPYC).", "Our DFT code, DD-RSH-CAM's screened stand-in single point with band energies (16 atoms, 30 k-points, bands at 4 k-points): 1.9 min on 16 vCPUs (AMD EPYC).", "Our DFT code, r²SCAN single point (16 atoms, 30 k-points): 10 s on 4 vCPUs (AMD EPYC).", "Our DFT code, HSE06 single point with band energies (16 atoms, 30 k-points, bands at 4 k-points): 1.8 min on 16 vCPUs (AMD EPYC).", "Our DFT code, r²SCAN single point with band energies (16 atoms, 64 k-points, bands at 4 k-points): 16 s on 4 vCPUs (AMD EPYC).", "Our DFT code, r²SCAN DFPT Γ-point phonons, permittivity and Born charges with their ground state (16 atoms, 48 k-points, further k-points of its own for the field's response): 88 s on 16 vCPUs (AMD EPYC).", "pydefect, finite-size charge corrections, 28 runs: 2 to 4 s each on 4 vCPUs (AMD EPYC), summing to 77 s.", "Its runs, timed or not, include those on the perfect crystal, and the semilocal search for the defect's structures."]}}